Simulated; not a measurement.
{"step": "Co(acac)3* → Co(CH3C(O)CHC(CH2)O)(acac)2* + H*", "abbreviations": {"acac": "acetylacetonate, C5H7O2"}, "face": "Co(0001)", "about": "Part of a network of reactions for the thermal atomic layer deposition of Co on itself. The slab was cut from the crystal at rev-vdW-DF2's lattice (a = 2.478, c = 4.003 Å), and is 6.0 Å thick, with its lowest 50% of atoms held. It's a magnet in rev-vdW-DF2, with up to 1.7 μB on an atom, and the learned potentials that proposed its structures take no spin. In rev-vdW-DF2's tests of this slab with Cl, CO and an adatom, a finer k-mesh than the energies' moved an energy of adsorption by up to 0.02 eV (1.2%), a wider cell (where the site was the same) by 0.01 eV (0.7%), and more held layers by 0.02 eV (0.9%), where the percentages are of those energies' mean size. r²SCAN+rVV10 makes the clean slab a stronger magnet than rev-vdW-DF2 does (1.80 μB an atom against 1.67), and can stand apart on it: counted from CH₄ and H₂, it puts a C atom 0.67 eV higher, against at most 0.13 on the pure metals without spin.", "method": "Plane-wave PAW DFT in our DFT code. rev-vdW-DF2 made the structures and vibrations, from starts that learned potentials proposed, and r²SCAN+rVV10, optB88-vdW and RPBE are single points on those structures. optB88-vdW is close kin to rev-vdW-DF2, so their agreement shows little, and RPBE has no dispersion, so it binds large fragments too weakly. A star marks what is adsorbed. Each fragment is alone in its cell on a clean face, where a film that grows is crowded and rough. Energies are electronic, with no zero-point energy unless they say so. The slab is Co100, with its lowest 50 atoms held, in a cell of 1.33 nm² by 25 Å, with a dipole correction. Its k-mesh is 2×2 shifted for structures and 2×2 shifted for energies, which are extrapolated from a Gaussian smearing of 0.2 eV. Each energy had a search for lower electronic states. rev-vdW-DF2's also tested for a magnet, and the other methods have spin only where it found one. Wavenumbers are with the slab held still, so by the reduced mass the stretch of a bond to one of its atoms is too low, by up to about half where that atom is much the lighter. Reactants and products are each at their lowest found, and apart, from runs that aren't among those timed here. For a metal complex that any cycle doses, a whole silane, H2, O2, O3 and N2O, that is only among the forms in which it lands from the gas. Free molecules and solids were relaxed in rev-vdW-DF2 too, in cells and meshes of their own, and each method has one cutoff for them and the slab. Atoms count as bonded within 1.22 times the sum of their covalent radii plus 0.1 Å, and hollows of different stacking aren't told apart.", "search": "The learned potential PET-MAD began 18 scans and 40 guesses with the bonds half made, and refined the lowest, which it also tried at 24 other places. Another learned potential climbed from 32 copies of the lowest tops. A second search began from a low pose of Co(acac)3* that DFT had relaxed, and DFT also tried pulling that apart. DFT tried 6 of the lowest paths, and a lower one may exist. Moves between sites and conformers are taken to be faster than the step. One calculator jumped between all these structures, which is the likely cause of any warning on its trajectory's energy.", "known_errors": ["Against 15 barriers of small molecules on Ru, Rh, Ir and NiAl, derived from measurements (three are those of functionals that match molecular beams, one of them RPBE), the mean absolute error was 0.41 eV (46% of the mean size) in rev-vdW-DF2, 0.50 (55%) in r²SCAN+rVV10, 0.35 (39%) in optB88-vdW and 0.16 (18%) in RPBE. On average rev-vdW-DF2 put the 7 from the gas 0.56 eV (77%) too low, the 5 splittings on the surface 0.29 eV (31%) too low and the 3 recombinations 0.28 eV (22%) too high. In rev-vdW-DF2, 29 differences between them of over 0.2 eV (0.87 on average) were 58% off, and 86% had the right sign. So rev-vdW-DF2 missed our pass mark (0.2 eV and 25%, with differences under 50% off and 85% right in sign). RPBE met it. Trends between faces are barely tested. No measured case had a halogen, a precursor or a large ligand, or was on Mo or a silicide.", "In all 26 whole reactions that were checked against tabulated enthalpies (of metal halides, carbonyls and RuO₄), all four methods put the way from the gaseous precursor to the film too far uphill, by a mean 1.6 to 1.9 eV a molecule (47% to 57% of the mean size). Their spread doesn't show this error, and how it's shared among the steps is unknown.", "A random 162 steps were searched again on PET-MAD alone, about three times as hard and from another seed. In rev-vdW-DF2 its top was over 0.1 eV lower (about 14% of a typical barrier) in 24, and that much higher in 11. Only 10 of the lower ones were converged saddles that lead to the products, and those were at most 0.5 eV lower.", "As a test of the program alone, VASP made r²SCAN+rVV10 single points on the same structures for 1099 steps of smaller fragments without spin. Its barriers differed from our DFT code's by a mean 0.004 eV (0.6% of their mean size), and by at most 0.03."], "outcome": "The top is a saddle that was converged on DFT's forces, with a negative curvature along its mode. DFT relaxations from its two sides gave the structures before and after it. Those could stop at 0.05 eV/Å, so either may be a shelf and no true minimum.", "top_above_the_reactants_eV": {"rev-vdW-DF2": 0.61, "r²SCAN+rVV10": 0.97, "optB88-vdW": 0.68, "RPBE": 0.85, "range": "0.36 eV, 46% of their mean size (0.36 eV without RPBE)"}, "top_above_the_free_molecule_eV": {"rev-vdW-DF2": -1.99, "r²SCAN+rVV10": -2.44, "optB88-vdW": -1.87, "RPBE": 2.81, "range": "5.25 eV, 231% of their mean size (0.57 eV without RPBE)", "signs": "differ, but only by RPBE's"}, "reaction_energy_eV": {"rev-vdW-DF2": -0.24, "r²SCAN+rVV10": -0.44, "optB88-vdW": -0.18, "RPBE": -0.1, "range": "0.34 eV, 142% of their mean size (0.26 eV without RPBE)", "signs": "agree"}, "rates": {"about": "By transition-state theory, at kT/h over the highest in free energy of the top and the two sides, with no tunnelling, diffusion or count of equivalent paths. Where two fragments meet, a constant is per site, and is to be multiplied by both coverages. The adsorbate's atoms vibrate harmonically on a rigid slab, with imaginary modes and those under 50 cm⁻¹ raised to that, which understates the entropy of what is loosely bound.", "°C": [200, 300, 400], "forward": {"rev-vdW-DF2_zero_point_change_to_the_top_eV": -0.11, "rev-vdW-DF2_prefactor_over_the_top_at_300_°C_per_s": "3.0e+12", "log10_rate_constant_per_s": {"rev-vdW-DF2": [7.1, 8.0, 8.7], "r²SCAN+rVV10": [3.2, 4.8, 6.0], "optB88-vdW": [6.4, 7.5, 8.2], "RPBE": [4.5, 5.9, 6.9], "range": [3.9, 3.2, 2.7], "range_without_RPBE": [3.9, 3.2, 2.7]}}, "backward": {"rev-vdW-DF2_zero_point_change_to_the_top_eV": 0.01, "rev-vdW-DF2_prefactor_over_the_top_at_300_°C_per_s": "5.1e+12", "log10_rate_constant_per_s": {"rev-vdW-DF2": [3.5, 5.1, 6.3], "r²SCAN+rVV10": [-2.5, 0.1, 2.0], "optB88-vdW": [3.4, 5.1, 6.2], "RPBE": [2.4, 4.3, 5.5], "range": [6.0, 5.0, 4.3], "range_without_RPBE": [6.0, 5.0, 4.3]}}, "from_the_gas": {"about": "Of an ideal gas that is trapped at every collision, and then either leaves or takes this step, on 15 sites a nm².", "collisions_per_site_and_s_at_10_Pa": [4300.0, 3900.0, 3600.0], "log10_chance_per_collision": {"rev-vdW-DF2": [0.0, 0.0, 0.0], "r²SCAN+rVV10": [0.0, 0.0, 0.0], "optB88-vdW": [0.0, 0.0, 0.0], "RPBE": [-36.7, -31.9, -28.4], "range": [36.7, 31.9, 28.4], "range_without_RPBE": [0.0, 0.0, 0.0]}}}, "in_rev-vdW-DF2": {"apart": {"Co(acac)3*": "Co to 2 Co; O to 1 Co (×3); C to 1 Co (×5); O to 2 Co (×2); C to 2 Co", "Co(CH3C(O)CHC(CH2)O)(acac)2*": "Co to 3 Co; C to 1 Co (×5); O to 1 Co (×3); O to 2 Co (×2); C to 2 Co", "H*": "H to 3 Co"}, "along_the_path": {"before": {"eV_against_the_top_on_the_structures_mesh": -0.28, "parting_C16–H19_Å": 1.1, "bonded": "Co to 2 Co; O to 1 Co (×4); C to 1 Co (×4); C to 2 Co; O to 2 Co"}, "top": {"eV_against_the_top_on_the_structures_mesh": 0.0, "parting_C16–H19_Å": 1.46, "bonded": "Co to 2 Co; O to 1 Co (×4); C to 1 Co (×5); H to 1 Co; C to 2 Co; O to 2 Co"}, "after": {"eV_against_the_top_on_the_structures_mesh": -0.33, "parting_C16–H19_Å": 2.2, "bonded": "Co to 2 Co; O to 1 Co (×3); C to 1 Co (×4); H to 3 Co; C to 2 Co; O to 2 Co"}}, "at_the_top": {"bonds_to_the_slab_Å": {"Co1–Co(s)": [2.52, 2.56], "O7–Co(s)": [2.21], "C16–Co(s)": [2.14], "H19–Co(s)": [1.59], "C20–Co(s)": [2.25], "O21–Co(s)": [1.98], "C22–Co(s)": [2.11], "O29–Co(s)": [2.07], "C34–Co(s)": [2.01], "O35–Co(s)": [2.01], "C36–Co(s)": [2.23, 2.26], "C38–Co(s)": [2.03], "O43–Co(s)": [2.0, 2.06]}, "own_bonds_Å": {"C2–C6": 1.5, "Co1–O7": 1.92, "C6–O7": 1.3, "C6–C8": 1.4, "C8–C10": 1.41, "C10–C11": 1.51, "Co1–O15": 1.96, "C10–O15": 1.27, "C16–C20": 1.46, "Co1–O21": 1.92, "C20–O21": 1.35, "C20–C22": 1.45, "C22–C24": 1.41, "C24–C25": 1.51, "Co1–O29": 1.88, "C24–O29": 1.34, "C30–C34": 1.51, "Co1–O35": 1.95, "C34–O35": 1.37, "C34–C36": 1.47, "C36–C38": 1.46, "C38–C39": 1.51, "C38–O43": 1.36}, "bader_charge_e": -1.86, "bader_charges_e": {"Co1": 1.1, "C2": -0.0, "C6": 0.68, "O7": -1.1, "C8": -0.05, "C10": 0.79, "C11": 0.02, "O15": -1.09, "C16": -0.11, "C20": 0.5, "O21": -1.04, "C22": -0.12, "C24": 0.55, "C25": 0.02, "O29": -1.07, "C30": 0.03, "C34": 0.45, "O35": -1.05, "C36": -0.16, "C38": 0.48, "C39": 0.03, "O43": -1.05}, "work_function_eV": {"clean": 5.22, "with_it": 3.5}, "d_band_centre_of_the_bonded_atoms_when_clean_eV": -1.39, "moment_of_the_cell_μB": {"clean": 165.6, "with_it": 163.11}, "largest_move_of_a_slab_atom_Å": 0.19, "wavenumbers_cm-1": "830i 49 57 60 72 83 91 102 106 114 133 140 153 154 163 178 181 186 196 201 204 230 232 242 249 255 262 265 276 282 296 315 320 330 341 359 376 388 401 414 422 433 443 448 479 490 533 543 576 591 596 611 642 662 669 767 788 801 824 858 876 883 899 923 930 935 970 984 990 993 996 998 1007 1008 1012 1051 1074 1094 1125 1172 1185 1193 1225 1228 1252 1279 1307 1332 1336 1339 1343 1345 1359 1364 1396 1396 1400 1401 1404 1413 1418 1419 1421 1423 1427 1455 1495 1536 1626 2873 2900 2902 2903 2915 2951 2953 2977 2978 2989 3009 3016 3025 3030 3030 3037 3046 3054 3067 3108", "structure_Å": "Co1 0.00 0.00 2.17; C2 0.22 4.06 3.21; H3 1.12 4.30 2.60; H4 -0.64 4.46 2.64; H5 0.30 4.57 4.18; C6 0.10 2.58 3.36; O7 -0.09 1.92 2.25; C8 0.19 2.01 4.63; H9 0.32 2.70 5.46; C10 0.11 0.64 4.94; C11 0.16 0.21 6.39; H12 0.32 1.06 7.07; H13 0.96 -0.53 6.53; H14 -0.79 -0.29 6.65; O15 -0.01 -0.31 4.10; C16 1.10 -4.05 2.31; H17 0.11 -4.30 2.70; H18 1.91 -4.48 2.91; H19 1.17 -5.09 1.29; C20 1.25 -2.63 2.01; O21 0.12 -1.90 1.94; C22 2.54 -2.00 2.20; H23 3.34 -2.65 2.58; C24 2.79 -0.61 2.24; C25 4.02 -0.08 2.92; H26 4.35 0.87 2.46; H27 4.85 -0.80 2.87; H28 3.77 0.12 3.97; O29 1.85 0.32 2.08; C30 -3.15 1.41 2.93; H31 -2.50 2.23 2.58; H32 -2.79 1.10 3.93; H33 -4.17 1.80 3.02; C34 -3.11 0.24 1.99; O35 -1.88 -0.34 1.76; C36 -4.27 -0.65 1.95; H37 -5.15 -0.19 2.42; C38 -4.30 -2.11 1.99; C39 -5.19 -2.81 2.99; H40 -5.39 -3.83 2.66; H41 -6.14 -2.28 3.13; H42 -4.66 -2.85 3.96; O43 -3.18 -2.81 1.66; Co(s) -1.21 0.33 -0.01; Co(s) 1.40 0.38 0.05; Co(s) 0.08 2.51 0.13; Co(s) 1.35 -3.95 0.19; Co(s) 0.11 -1.81 -0.04; Co(s) 2.71 -1.79 0.11; Co(s) -3.68 0.40 0.07; Co(s) -4.90 -1.76 0.08; Co(s) -2.33 -1.86 0.05; Co(s) -3.61 -3.96 0.07"}}, "notes": ["Whatever has over nine atoms other than H is in a wider cell than the rest. Each energy is taken against its own cell's clean slab.", "In RPBE the reactant lies above the free molecule at this structure, so that method's rates here mean little."], "doubts": ["Some of these results are doubtful; see the notes after them."], "notes_on_the_results": {"doubts": ["Co(acac)3* changes the cell's moment by +0.1 μB in rev-vdW-DF2, but by +2.8 in r²SCAN+rVV10, so their magnetic states may differ.", "Co(CH3C(O)CHC(CH2)O)(acac)2* changes the cell's moment by +0.5 μB in rev-vdW-DF2, but by +3.3 in r²SCAN+rVV10, so their magnetic states may differ.", "The top changes the cell's moment by -2.5 μB in rev-vdW-DF2, but by +1.0 in r²SCAN+rVV10, so their magnetic states may differ.", "On PET-MAD the molecule broke as it landed in 40 of 112 tries, so it probably also has a faster way to split than this one."]}, "run_times": ["a search for a fragment's poses with the learned potential PET-MAD (143 atoms): 2,543 s on 16 vCPUs (AMD EPYC).", "a search for a step's saddles with the learned potential PET-MAD, 2 runs (143 atoms): 2,001 to 2,277 s each on 16 vCPUs (Intel Xeon).", "rev-vdW-DF2 search for a saddle and its ends in our DFT code, with the learned potential PET-MAD choosing the steps, 4 runs (143 atoms): 5,565 to 15,389 s each on 16 vCPUs (AMD EPYC, Intel Xeon).", "rev-vdW-DF2 relaxation of a slab in our DFT code (100 atoms): 225 s on 16 vCPUs (AMD EPYC).", "rev-vdW-DF2 single point on a slab in our DFT code, with a search for lower electronic states, 3 runs (100 to 143 atoms): 552 to 1,408 s each on 16 vCPUs (Intel Xeon).", "r²SCAN+rVV10 single point on a slab in our DFT code, with a search for lower electronic states, 2 runs (100 to 143 atoms): 836 to 2,076 s each on 16 vCPUs (AMD EPYC, Intel Xeon).", "optB88-vdW single point on a slab in our DFT code, with a search for lower electronic states, 2 runs (100 to 143 atoms): 289 to 561 s each on 16 vCPUs (AMD EPYC).", "RPBE single point on a slab in our DFT code, with a search for lower electronic states, 2 runs (100 to 143 atoms): 297 to 1,367 s each on 16 vCPUs (AMD EPYC, Intel Xeon).", "searches for saddles and their ends with a learned potential, and not DFT (143 atoms): 27 s on one shared H100.", "rev-vdW-DF2 force constants of an adsorbate by finite differences in our DFT code, 8 runs (143 atoms): 1,785 to 6,908 s each on 16 vCPUs (AMD EPYC, Intel Xeon)."]}